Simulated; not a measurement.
{"formula": "Sr2Ni3F10", "space_group": "C2/m", "property": "effective masses", "method": {"name": "r²SCAN+U without spin–orbit coupling or phonons, as the bare bands' conductivity masses, averaged over each edge's carriers at 300 K", "program": "The DFT code and BoltzTraP2 26.3.1"}, "notes": ["A carrier's mass is the harmonic mean over directions.", "The distance to the next band is the least at one k-point, among the states within 0.1 eV of the edge.", "The moments are held in their order, which a real crystal may have lost at 300 K. Another order, even of nearly the same energy, can halve or double a heavy mass.", "Values are capped at 50 mₑ. A heavier mass is only rough, and the interpolation's noise can make it far too light.", "These masses can depend strongly on the U, and with the same U two codes differed by a quarter in one of our tests. Real carriers in such a crystal may hop as small polarons, which are left out.", "The remaining notes are on the crystal's structure and ground state.", "In our tests on five chlorides and bromides, the gap in r²SCAN with a U was up to 1.5 eV too narrow. We have tested no fluoride, whose gap may be several eV too narrow.", "r²SCAN+U can choose the wrong magnetic order, or give one to a crystal that really has none."], "caution": "Some of these results are doubtful; see the notes after them.", "values": {"electron_mass_mₑ": 33, "electron_masses_by_direction_mₑ": {"at 10° from the normal to the ab plane": 24, "along b": 27, "at 10° from a": "over 50"}, "electron_density_of_states_mass_mₑ": 13, "effective_density_of_conduction_states_at_300_K_per_cm3": 1.2e+21, "distance_to_the_next_conduction_band_of_its_spin_eV": 0.01, "hole_mass_mₑ": 21, "hole_masses_by_direction_mₑ": {"along b": 10, "along a": 26, "normal to the ab plane": "over 50"}, "hole_density_of_states_mass_mₑ": 18, "effective_density_of_valence_states_at_300_K_per_cm3": 1.9e+21, "distance_to_the_next_valence_band_of_its_spin_eV": 0.0}, "structure": {"cell": {"a": 18.056, "b": 5.846, "c": 7.513, "beta": 110.76}, "sites": [["Sr", "4i", 0.1144, 0, 0.7136], ["Sr", "4i", 0.2209, 0, 0.3226], ["Ni", "4g", 0, 0.2418, 0], ["Ni", "4i", 0.3219, 0, 0.9733], ["Ni", "4i", 0.4252, 0, 0.5397], ["F", "4e", 0.25, 0.25, 0], ["F", "4h", 0, 0.2611, 0.5], ["F", "4i", 0.0104, 0, 0.1926], ["F", "4i", 0.2588, 0, 0.7031], ["F", "4i", 0.3656, 0, 0.256], ["F", "4i", 0.4844, 0, 0.8159], ["F", "8j", 0.1154, 0.2291, 0.0431], ["F", "8j", 0.1514, 0.2547, 0.4729]], "relaxed_in": "r²SCAN+U (U = 2.4 eV on Ni)", "starting_structure": "a calculated one from the Alexandria database"}, "ground_state": {"method": "r²SCAN+U", "program": "dft", "energy_above_hull_meV_per_atom": 31, "magnetic_order": "antiferromagnetic"}, "notes_on_the_results": {"notes": ["Electrons: 24.1 mₑ at 10° from the normal to the ab plane, 27.0 along b and 89 at 10° from a, with a harmonic mean of 33.4. Their density-of-states mass, with all bands and valleys, is 13.1 mₑ. At the edge's own wavevector, the next band of its spin lies 0.10 eV higher. Among the states within 0.1 eV of the edge, that vertical distance falls to about 0.01 eV.", "Holes: 10.2 mₑ along b, 25.7 along a and 140 normal to the ab plane, with a harmonic mean of 20.8. Their density-of-states mass, with all bands and valleys, is 17.8 mₑ. At the edge's own wavevector, the next band of its spin lies 0.08 eV lower. Among the states within 0.1 eV of the edge, that vertical distance falls to zero.", "The magnetic cell is twice as large as the crystal's primitive cell. That folds the bands, so the next band can be the same one, brought from another wavevector.", "The interpolation failed our checks on a uniform k-mesh of 108 points, so these masses are from one of 216, with any finer points near the band edges."], "on_the_method": {"known_error": "We have no test on magnets or on bands as narrow as its electrons' and holes', whose masses depend strongly on the functional and the U, and whose real carriers often hop as small polarons."}}, "run_times": {"this_property": ["r²SCAN+U single point with band energies, 26 runs (60 atoms, 64 k-points, spin-polarised): from 80 s (bands at 1 k-point) to 9.2 min (bands at 108 k-points) on 16 vCPUs, summing to 1.8 h.", "BoltzTraP2, band interpolation and Boltzmann transport, 2 runs (60 atoms, 66 bands): 6 s (147 irreducible k-points) and 10 s (995 irreducible k-points) on 4 vCPUs (AMD EPYC).", "Together these used 29 vCPU-hours."]}}